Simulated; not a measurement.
{"formula": "AgC2N3", "space_group": "P3_121", "property": "second-order optical susceptibility", "method": {"name": "r²SCAN perturbation theory to third order, for the electrons at low frequency with the ions held, on the structure from r²SCAN+rVV10", "program": "The DFT code, with our own scripts for the figures over directions", "known_error": "In our tests on 17 crystals with gaps over 1.5 eV in r²SCAN, a main entry was typically 15% from the one measured with infrared light and at worst 3 times it, in NaNO₂, and small entries were far rougher."}, "notes": ["The response has local fields but no excitons, and keeps r²SCAN's own gap, which is about 3.9 eV on its k-mesh, though a mesh can miss the band edges.", "d is half of χ⁽²⁾, in Voigt's notation with x along a and z along c. Symmetry, and Kleinman's at low frequency, gives the entries that aren't listed, and all change sign in the inverted crystal.", "A powder's d is Kurtz and Perry's root mean square over orientations, which ignores phase matching. The largest d is a size, without its sign.", "Miller's ratio is the powder's d over the cube of the mean linear susceptibility.", "The remaining notes are on the crystal's structure and ground state.", "The gap in r²SCAN+rVV10 is typically 20 to 30% too narrow, by our tests."], "values": {"powder_d_pm_per_V": 0.14, "largest_d_with_pump_and_harmonic_polarised_alike_pm_per_V": 0.21, "light_polarised_for_that_d": "along a", "d_pm_per_V": {"d11": 0.21}, "refractive_indices_for_light_polarised": {"across c": 1.723, "along c": 2.364}, "miller_ratio_pm_per_V": 0.006}, "structure": {"cell": {"a": 3.415, "c": 23.801}, "sites": [["Ag", "3a", 0.3314, 0, "1/3"], ["C", "6c", 0.0746, 0.4921, 0.214], ["N", "3b", 0.2867, 0, "5/6"], ["N", "6c", 0.1433, 0.6336, 0.2598]], "relaxed_in": "r²SCAN+rVV10", "starting_structure": "a calculated one from the Materials Project"}, "ground_state": {"method": "r²SCAN+rVV10", "program": "dft", "energy_above_hull_meV_per_atom": 411, "magnetic_order": "none"}, "notes_on_the_results": {"notes": ["The k-points, the basis and the real-space grids leave an error of up to about 9% of the largest entry of χ⁽²⁾. That is the program's own bound, whose part from the k-points was 2 to 25 times the true error in our tests. The CN groups are held in one orientation here. In a real crystal such groups often turn or are disordered, which can average their share of the effect away."]}, "run_times": {"this_property": ["r²SCAN DFPT Raman tensors and χ⁽²⁾ with their ground state (18 atoms, 25 k-points, 144-point k-mesh for the field's response in a reduced basis): 10 min on 16 vCPUs (AMD EPYC)."]}}